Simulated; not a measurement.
{"formula": "Ca2MnAl2Si3O13", "space_group": "P2_1/m", "property": "electric field gradients and quadrupole couplings", "method": {"name": "r²SCAN+U (U = 1.7 eV on Mn)", "program": "dft", "known_error": "In our tests on 74 crystals, none a known magnet or with a U, 83 quadrupole couplings lay typically 10% from the measured ones, but small ones can be far off, and in four salts with nearly degenerate d orbitals Fe's Mössbauer splittings were mostly 1.6 to 3 times too large."}, "notes": ["The gradients are for atoms at rest. Vzz is the tensor's principal value of largest size. A coupling is the size of eQVzz/h, for the isotope's tabulated quadrupole moment Q (Stone, IAEA, INDC(NDS)-0833, 2021). A site's number counts its element's sites in the structure's order.", "The gradients are those of the magnetic state, whose order, uneven filling of the orbitals or slight distortion can give a site a gradient or an asymmetry that the structure's symmetry forbids. Where it makes a site's atoms differ, the largest is given. An NQR line leaves out the hyperfine field of that order, which would split it.", "The remaining notes are on the crystal's structure and ground state.", "In our tests on oxides, the gap in r²SCAN with a U missed measured ones by 0.5 eV on average, and was about as often too wide as too narrow.", "r²SCAN+U can choose the wrong magnetic order, or give one to a crystal that really has none."], "caution": "Some of these results are doubtful; see the notes after them.", "structure": {"cell": {"a": 8.879, "b": 5.729, "c": 10.079, "beta": 111.6}, "sites": [["Ca", "2e", 0.2203, 0.25, 0.5882], ["Ca", "2e", 0.5842, 0.25, 0.8382], ["Mn", "2a", 0, 0, 0], ["Al", "2d", 0.5, 0, 0.5], ["Al", "2e", 0.9769, 0.25, 0.2806], ["Si", "2e", 0.3027, 0.25, 0.981], ["Si", "2e", 0.6014, 0.25, 0.2652], ["Si", "2e", 0.8669, 0.25, 0.675], ["O", "2e", 0.028, 0.25, 0.1268], ["O", "2e", 0.3114, 0.25, 0.8282], ["O", "2e", 0.3699, 0.25, 0.4459], ["O", "2e", 0.4936, 0.25, 0.0919], ["O", "2e", 0.6723, 0.25, 0.6168], ["O", "2e", 0.7884, 0.25, 0.2864], ["O", "2e", 0.9428, 0.25, 0.8588], ["O", "4f", 0.0589, 0.5158, 0.3696], ["O", "4f", 0.2182, 0.0187, 0.0202], ["O", "4f", 0.4401, 0.5185, 0.6645]], "relaxed_in": "r²SCAN+U (U = 1.7 eV on Mn)", "starting_structure": "a calculated one from the Alexandria database"}, "values": {"sites": {"Ca1": {"Vzz_1e21_V_per_m2": -4.47, "asymmetry": 0.47, "isotope": "43Ca", "quadrupole_coupling_size_MHz": 4.41, "highest_NQR_line_MHz": 0.924}, "Ca2": {"Vzz_1e21_V_per_m2": -4.06, "asymmetry": 0.82, "isotope": "43Ca", "quadrupole_coupling_size_MHz": 4.01, "highest_NQR_line_MHz": 0.797}, "Mn": {"Vzz_1e21_V_per_m2": 7.73, "asymmetry": 0.49, "isotope": "55Mn", "quadrupole_coupling_size_MHz": 61.6, "highest_NQR_line_MHz": 17.7}, "Al1": {"Vzz_1e21_V_per_m2": -6.24, "asymmetry": 0.71, "Vzz_axis": "towards a neighbouring O", "isotope": "27Al", "quadrupole_coupling_size_MHz": 22.1, "highest_NQR_line_MHz": 6.15}, "Al2": {"Vzz_1e21_V_per_m2": 2.53, "asymmetry": 0.79, "Vzz_axis": "at 76° to its shortest bond (to O)", "isotope": "27Al", "quadrupole_coupling_size_MHz": 8.97, "highest_NQR_line_MHz": 2.46}, "Si1": {"Vzz_1e21_V_per_m2": -4.09, "asymmetry": 0.38}, "Si2": {"Vzz_1e21_V_per_m2": 2.29, "asymmetry": 0.18}, "Si3": {"Vzz_1e21_V_per_m2": 4.42, "asymmetry": 0.36}, "O1": {"Vzz_1e21_V_per_m2": -9.94, "asymmetry": 0.17, "isotope": "17O", "quadrupole_coupling_size_MHz": 6.15, "highest_NQR_line_MHz": 1.84}, "O2": {"Vzz_1e21_V_per_m2": 4.04, "asymmetry": 0.35, "isotope": "17O", "quadrupole_coupling_size_MHz": 2.5, "highest_NQR_line_MHz": 0.734}, "O3": {"Vzz_1e21_V_per_m2": -4.17, "asymmetry": 0.5, "isotope": "17O", "quadrupole_coupling_size_MHz": 2.58, "highest_NQR_line_MHz": 0.741}, "O4": {"Vzz_1e21_V_per_m2": 7.19, "asymmetry": 0.1, "isotope": "17O", "quadrupole_coupling_size_MHz": 4.45, "highest_NQR_line_MHz": 1.33}, "O5": {"Vzz_1e21_V_per_m2": 5.61, "asymmetry": 0.01, "isotope": "17O", "quadrupole_coupling_size_MHz": 3.47, "highest_NQR_line_MHz": 1.04}, "O6": {"Vzz_1e21_V_per_m2": 6.68, "asymmetry": 0.29, "isotope": "17O", "quadrupole_coupling_size_MHz": 4.13, "highest_NQR_line_MHz": 1.22}, "O7": {"Vzz_1e21_V_per_m2": -11.0, "asymmetry": 0.29, "isotope": "17O", "quadrupole_coupling_size_MHz": 6.78, "highest_NQR_line_MHz": 2.0}, "O8": {"Vzz_1e21_V_per_m2": 6.78, "asymmetry": 0.52, "isotope": "17O", "quadrupole_coupling_size_MHz": 4.2, "highest_NQR_line_MHz": 1.2}, "O9": {"Vzz_1e21_V_per_m2": 8.03, "asymmetry": 0.74, "isotope": "17O", "quadrupole_coupling_size_MHz": 4.97, "highest_NQR_line_MHz": 1.37}, "O10": {"Vzz_1e21_V_per_m2": 4.71, "asymmetry": 0.48, "isotope": "17O", "quadrupole_coupling_size_MHz": 2.92, "highest_NQR_line_MHz": 0.84}}}, "ground_state": {"method": "r²SCAN+U", "program": "dft", "energy_above_hull_meV_per_atom": 67, "magnetic_order": "ferromagnetic", "kind_of_order_is_decided_in_this_method": false}, "notes_on_the_results": {"notes": ["By Löwdin's projections, Al1's p orbital along the axis of Vzz holds 0.45 electrons, and the two across it 0.40 each on average; Al2's p orbital along the axis of Vzz holds 0.39 electrons, and the two across it 0.40 each on average. These counts move charge from anions to cations, so they compare only between sites with like neighbours, and to about 0.03 electron. In our tests an imbalance of under 0.2 electron followed the gradient poorly.", "Where the asymmetry is near 1, Vzz's sign and axis say little.", "The remaining notes are on the crystal's structure and ground state.", "The magnetic order is undecided, since the lowest states are too close to rank with confidence.", "The electrons with a U may settle in several states, and this is the lowest that a search found in this cell."]}, "run_times": {"this_property": ["r²SCAN+U single point with electric field gradients (42 atoms, 96 k-points, spin-polarised): 64 s on 16 vCPUs (AMD EPYC).", "r²SCAN+U single point (42 atoms, 96 k-points, spin-polarised): 90 s on 16 vCPUs (AMD EPYC).", "Together these used 41 vCPU-minutes."]}}